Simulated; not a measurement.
{"formula": "Dy2O3", "space_group": "Ia-3", "property": "a dopant's or impurity's charge states, levels and formation energy", "of": {"defect": "interstitial Cu"}, "series": ["Guests between the atoms in Dy2O3 (Ia-3)", "Cu between the atoms in different crystals"], "results": {"r²SCAN": {"method": {"name": "r²SCAN supercell at one k-point, searched from several starting structures in PBEsol, corrected for its size, and set against HSE06's band edges, with the energies of the states that are stable or nearly so from a larger supercell of 160 atoms", "program": "VASP 6.6.1 for the supercells and the alignment of the band edges, and our DFT code for the host's permittivities, gap in HSE06 and competing phases, with our own scripts for the search, the relaxations and the size correction", "known_error": "As it's run here, against 10 measured levels of interstitials (all in Si or Ge), this method was 0.08 eV off on average, or 7% of the gap (18% at worst), where guessing mid-gap is 27% off. Any that it didn't find in the gap (2) count as at its edge. That passed our mark. The tests of the method as it's run here weren't blind: the calculation, and our rules for which values count, were refined after results on those cases had been seen, though nothing was fitted to them. Formation energies were checked only for 8 interstitial 3d metals in Si, and were 0.43 eV (16%) from measured ones on average, and mostly too low.", "formation_energies": "They are VASP's, all lowered by 0.10 eV, which is our DFT code's difference from it on single points at a charge of +1, each with its own elements. That is because VASP's PAW files here are lighter. For these runs in our DFT code, VASP's structures were stretched evenly by 0.67% in length, to its own lattice for this crystal."}, "values": {"host_band_gap_in_HSE06_eV": 5.45, "stable_charges": null, "transition_levels": [{"charges": "+3/+2", "above_valence_band_eV": 0.68, "below_conduction_band_eV": 4.77}, {"charges": "+2/+1", "above_valence_band_eV": 1.35, "below_conduction_band_eV": 4.1}, {"charges": "+1/0", "above_valence_band_eV": null, "below_conduction_band_eV": null}, {"charges": "0/-1", "above_valence_band_eV": null, "below_conduction_band_eV": null}], "formation_energy_with_fermi_level_at_valence_band_top_eV": {"+3": -2.7, "+2": -2.02, "+1": -0.68, "0": null, "-1": 8.65}, "formation_energy_with_fermi_level_in_mid_gap_eV": 2.05, "growth_for_these_energies": {"favours_the_defect": "most", "chemical_potentials_from_elements_at_0_K_eV": {"Cu": 0.0}, "in_equilibrium_with": ["elemental Cu"]}, "unpaired_electrons": {"+3": 2, "+2": 1, "+1": 0, "0": 1, "-1": 0}, "capture_of_a_carrier": {"charge_before": 2, "captures": "electron", "zero_phonon_line_eV": 4.1, "relaxation_energy_eV": 1.44, "mean_phonon_energy_meV": null, "huang_rhys_factor": null, "classical_barrier_to_nonradiative_capture_eV": null, "emission_peak_if_radiative_eV": 2.66, "emission_width_at_300_K_eV": null}}, "bader_charges": {"method": "Bader's partition of r²SCAN's density in our DFT code, on VASP's structures and spins, in units of e. They are usually much smaller than formal charges. For these runs in our DFT code, VASP's structures were stretched evenly by 0.67% in length, to its own lattice for this crystal.", "by_the_cell's_charge": {"+3": {"guest": 1.14, "nearest_neighbours": [{"element": "O", "count": 6, "mean_charge": -1.3, "in_the_perfect_crystal": -1.44}]}, "+2": {"guest": 0.96, "nearest_neighbours": [{"element": "O", "count": 6, "mean_charge": -1.37, "in_the_perfect_crystal": -1.44}]}, "+1": {"guest": 0.55, "nearest_neighbours": [{"element": "O", "count": 4, "mean_charge": -1.39, "in_the_perfect_crystal": -1.44}]}, "−1": {"guest": -0.45, "nearest_neighbours": [{"element": "Dy", "count": 1, "mean_charge": 2.03, "in_the_perfect_crystal": 2.16}, {"element": "O", "count": 2, "mean_charge": -1.38, "in_the_perfect_crystal": -1.44}]}, "−2": {"guest": -0.81, "nearest_neighbours": [{"element": "Dy", "count": 2, "mean_charge": 1.99, "in_the_perfect_crystal": 2.17}, {"element": "O", "count": 2, "mean_charge": -1.39, "in_the_perfect_crystal": -1.44}]}}}, "second_code": {"method": "Our DFT code repeated the stable states in r²SCAN as single points on VASP's structures and spins, with its own PAW files and its own energies of the elements. It then searched each for a lower electronic state, with the spin free and the atoms held. The structures, the band edges, any change in a larger supercell and any hydrogen-like estimate are taken from the first calculation, so those aren't checked. For these runs in our DFT code, VASP's structures were stretched evenly by 0.67% in length, to its own lattice for this crystal. For a localised carrier only the closed shell at its structure was repeated, since its energy is taken from that.", "levels_above_valence_band": {"(+3/+2)": {"VASP_eV": 0.68, "dft_eV": 0.69, "difference_as_percent_of_the_gap": 0.2}, "(+2/+1)": {"VASP_eV": 1.35, "dft_eV": 1.32, "difference_as_percent_of_the_gap": -0.5}}, "formation_energy_from_the_elements_in_mid_gap": {"VASP_eV": 2.15, "dft_eV": 2.05, "difference_as_percent": -4.8}, "search_by_charge": {"+3": "It found no state more than 0.05 eV lower.", "+2": "It found no state more than 0.05 eV lower.", "+1": "It found no state more than 0.05 eV lower.", "−1": "It found no state more than 0.05 eV lower.", "−2": "It found no state more than 0.05 eV lower."}}, "g0w0": {"method": "Our DFT code ran G₀W₀ from r²SCAN, without spin–orbit coupling, on the host's own cell, with a k-mesh of 2×2×2, and on the defect's closed shells, with the supercell's 80 sites and one k-point. A closed shell's quasiparticle gives the level with the atoms held, and our own code corrects that for the cell's size, taking its charge as a point. VASP's energy of the relaxation that follows is added where an electron leaves, and subtracted where one arrives. A level that takes several electrons at once is the mean of its steps. These levels weren't converged in the cell's size or checked against measurements, and a d or f level can depend strongly on the functional from which G₀W₀ starts.", "host's_gap_eV": 5.9, "levels": {"(+2/+1)": {"r²SCAN's_level_as_percent_of_HSE06's_gap": 25, "G₀W₀'s_level_above_its_valence_band_eV": 1.37, "as_percent_of_its_gap": 23, "steps": [{"from_charge": 1, "to_charge": 2, "G₀W₀'s_level_with_the_atoms_held_eV": 0.54, "r²SCAN's_relaxation_energy_eV": 0.88, "change_in_a_larger_supercell_eV": -0.05}]}}}}, "HSE06": {"method": {"name": "HSE06 supercell at one k-point, with the atoms relaxed from where r²SCAN left them after a search in PBEsol, and also from where the other hybrid did, and corrected for its size, with r²SCAN's changes of energy in a larger supercell of 160 atoms", "program": "Our DFT code, after the semilocal runs in VASP 6.6.1, with our own scripts for the search, the relaxations and the size correction", "known_error": "As it's run here, against 9 measured levels of interstitials (all in Si or Ge), this method was 0.13 eV off on average, or 12% of the gap (28% at worst), where guessing mid-gap is 26% off. Any that it didn't find in the gap (2) count as at its edge. That missed our pass mark, since it lacked over a fifth of the levels. It gave no value for 1 more. The tests of the method as it's run here weren't blind: the calculation, and our rules for which values count, were refined after results on those cases had been seen, though nothing was fitted to them."}, "values": {"host_band_gap_eV": 5.46, "stable_charges": [3, 2, 1, -1], "further_charges_may_be_stable": true, "transition_levels": [{"charges": "+3/+2", "above_valence_band_eV": 0.19, "below_conduction_band_eV": 5.27}, {"charges": "+2/+1", "above_valence_band_eV": 1.27, "below_conduction_band_eV": 4.19}, {"charges": "+1/-1", "above_valence_band_eV": 4.77, "below_conduction_band_eV": 0.69}], "capture_of_a_carrier": {"charge_before": 2, "captures": "electron", "zero_phonon_line_eV": 4.19, "relaxation_energy_eV": 1.6, "mean_phonon_energy_meV": null, "huang_rhys_factor": null, "classical_barrier_to_nonradiative_capture_eV": null, "emission_peak_if_radiative_eV": 2.6, "emission_width_at_300_K_eV": null}}}, "DD-RSH-CAM": {"method": {"name": "DD-RSH-CAM supercell at one k-point, with the atoms relaxed from where r²SCAN left them after a search in PBEsol, and corrected for its size, with r²SCAN's changes of energy in a larger supercell of 160 atoms", "program": "Our DFT code, after the semilocal runs in VASP 6.6.1, with our own scripts for the search, the relaxations and the size correction", "known_error": "As it's run here, against 9 measured levels of interstitials (all in Si or Ge), this method was 0.23 eV off on average, or 20% of the gap (54% at worst), and mostly too high, where guessing mid-gap is 26% off. Any that it didn't find in the gap (2) count as at its edge. That missed our pass mark, since it lacked over a fifth of the levels. It gave no value for 1 more. The tests of the method as it's run here weren't blind: the calculation, and our rules for which values count, were refined after results on those cases had been seen, though nothing was fitted to them."}, "values": {"host_band_gap_eV": 6.73, "stable_charges": [3, 2, 1, -1], "further_charges_may_be_stable": true, "transition_levels": [{"charges": "+3/+2", "above_valence_band_eV": 0.58, "below_conduction_band_eV": 6.15}, {"charges": "+2/+1", "above_valence_band_eV": 3.01, "below_conduction_band_eV": 3.71}, {"charges": "+1/-1", "above_valence_band_eV": 5.84, "below_conduction_band_eV": 0.89}], "capture_of_a_carrier": {"charge_before": 2, "captures": "electron", "zero_phonon_line_eV": 3.71, "relaxation_energy_eV": 1.69, "mean_phonon_energy_meV": null, "huang_rhys_factor": null, "classical_barrier_to_nonradiative_capture_eV": null, "emission_peak_if_radiative_eV": 2.02, "emission_width_at_300_K_eV": null}}}}, "agreement": "The functionals HSE06 and DD-RSH-CAM agree that this defect can turn positive (a donor level) or negative (an acceptor level), and that it is stable at a charge of +3, +2, +1 and −1. A level counts here however deep it is, and needn't dope the crystal. Further charges may be stable in each. The defect has no settled list of charges in r²SCAN. Of the levels that can be compared, (+2/+1) differs most: r²SCAN, HSE06 and DD-RSH-CAM put it 25%, 23% and 45% of the way up their gaps, and differ by 22% of the gap. Levels that aren't settled in r²SCAN are left out of this comparison, and may differ more. These results aren't independent: the hybrids start from r²SCAN's structures and spins, or from each other's, and try no other charge, and r²SCAN takes HSE06's band edges.", "formation_energy_from_the_elements_in_mid_gap": {"about": "The guest comes from its element at 0 K, and any atom that it replaces returns to its own, so no compound limits their chemical potentials. The Fermi level is in the middle of HSE06's gap, and each method has its own lowest charge there. The elements have r²SCAN's structures and magnetic orders in each method, but for weak moments and moves worth under 0.05 eV, and any change that r²SCAN found in a larger supercell is added in each. Unless it's noted otherwise, the r²SCAN and rev-vdW-DF2 values are VASP's, shifted by our DFT code's difference from it on single points in r²SCAN. The HSE06 value comes from the same code and supercells as its levels, with no dispersion forces. The rev-vdW-DF2 value comes from single points in VASP on r²SCAN's structures and spins, at each charge within 0.5 eV of the lowest in r²SCAN. HSE06's and rev-vdW-DF2's formation energies haven't been checked against measurements.", "r²SCAN": {"program": "VASP, shifted towards our DFT code", "charge": 1, "energy_eV": 2.05}, "HSE06": {"no_value": "It isn't settled in this method."}, "rev-vdW-DF2": {"program": "VASP, shifted towards our DFT code", "charge": 1, "energy_eV": 2.03}, "agreement": {"on_the_sign": "they agree", "spread_eV": 0.02, "spread_as_percent_of_the_mean_size": 1}}, "explaining_quantities": {"about": "These are for the first supercell, and the charges that came out stable, except those whose energy is only an estimate. Each functional relaxes from the last one's structure, and stops once it's predicted to gain under 8 meV more (16 in r²SCAN, after its first step), so distances may be a few hundredths of an Å off its own minimum, or still the last one's. One k-point can split bonds that should be equal, by as much as 6% for a soft centre in a narrow gap, and so a splitting of that size doesn't show a real distortion. A guest's move off its site may be false too. Orbitals are Kohn–Sham ones at the supercell's one k-point, which misses the band edges, and count from that functional's own valence-band top with no correction for the cell's charge, so they aren't transition levels. The nearest atoms needn't all be bonded.", "host_band_edges_on_r²SCAN's_structure_with_the_mean_potentials_aligned": {"r²SCAN": {"valence_band_top_eV": 0.0, "conduction_band_bottom_eV": 4.52}, "HSE06": {"valence_band_top_eV": -0.75, "conduction_band_bottom_eV": 4.7}}, "host_static_permittivity_in_r²SCAN_principal_values": [12.7, 12.7, 12.7], "r²SCAN": {"moments_and_shares": "within VASP's atomic spheres", "by_charge": {"+3": {"is_settled": false, "nearest_atoms_Å": {"O": [2.1, 2.1, 2.1, 2.11, 2.12, 2.12]}, "largest_move_of_a_host_atom_Å": 0.27, "the_cell's_moment_μB": 2, "moment_on_the_guest_μB": 0.73, "highest_filled_orbital": {"eV": -0.12, "percent_on_the_guest": 0}, "lowest_empty_orbital": {"eV": 0.81, "percent_on_the_guest": 43}}, "+2": {"is_settled": false, "nearest_atoms_Å": {"O": [2.01, 2.01, 2.21, 2.21, 2.34, 2.34]}, "largest_move_of_a_host_atom_Å": 0.36, "the_cell's_moment_μB": 1, "moment_on_the_guest_μB": 0.53, "highest_filled_orbital": {"eV": 0.42, "percent_on_the_guest": 42}, "lowest_empty_orbital": {"eV": 1.35, "percent_on_the_guest": 57}}, "+1": {"is_settled": false, "no_atom_moved_in_this_functional": true, "nearest_atoms_Å": {"O": [1.91, 1.91, 2.25, 2.32]}, "largest_move_of_a_host_atom_Å": 0.15, "the_cell's_moment_μB": 0, "highest_filled_orbital": {"eV": 0.99, "percent_on_the_guest": 69}, "lowest_empty_orbital": {"eV": 4.73, "percent_on_the_guest": 9}}, "0": {"is_settled": false, "nearest_atoms_Å": {"O": [1.93, 1.93, 2.4], "Dy": [2.66]}, "largest_move_of_a_host_atom_Å": 0.27, "percent_of_the_trapped_carrier_on_the_guest": 27}, "-1": {"is_settled": false, "nearest_atoms_Å": {"O": [2.09, 2.11], "Dy": [2.44, 2.59]}, "largest_move_of_a_host_atom_Å": 2.23, "the_cell's_moment_μB": 0, "highest_filled_orbital": {"eV": 2.46, "percent_on_the_guest": 31}, "lowest_empty_orbital": {"eV": 4.76, "percent_on_the_guest": 15}}, "-2": {"is_settled": false, "nearest_atoms_Å": {"O": [2.12, 2.13], "Dy": [2.48, 2.54, 2.65]}, "largest_move_of_a_host_atom_Å": 2.25, "the_cell's_moment_μB": 1, "moment_on_the_guest_μB": 0.1, "highest_filled_orbital": {"eV": 3.9, "percent_on_the_guest": 17}, "lowest_empty_orbital": {"eV": 4.76, "percent_on_the_guest": 14}}}}, "HSE06": {"moments_and_shares": "Hirshfeld's and Voronoi's, in our DFT code", "by_charge": {"+3": {"nearest_atoms_Å": {"O": [2.08, 2.08, 2.08, 2.08, 2.08, 2.09]}, "largest_move_of_a_host_atom_Å": 0.3, "the_cell's_moment_μB": 2, "moment_on_the_guest_μB": 0.84, "highest_filled_orbital": {"eV": -0.07, "percent_on_the_guest": 1}, "lowest_empty_orbital": {"eV": 2.02, "percent_on_the_guest": 42}}, "+2": {"nearest_atoms_Å": {"O": [2.0, 2.0, 2.18, 2.18, 2.33, 2.33]}, "largest_move_of_a_host_atom_Å": 0.37, "the_cell's_moment_μB": 1, "moment_on_the_guest_μB": 0.64, "highest_filled_orbital": {"eV": 0.09, "percent_on_the_guest": 16}, "lowest_empty_orbital": {"eV": 3.02, "percent_on_the_guest": 62}}, "+1": {"nearest_atoms_Å": {"O": [1.91, 1.91, 2.24, 2.32]}, "largest_move_of_a_host_atom_Å": 0.16, "the_cell's_moment_μB": 0, "highest_filled_orbital": {"eV": 0.68, "percent_on_the_guest": 55}, "lowest_empty_orbital": {"eV": 5.72, "percent_on_the_guest": 5}}, "-1": {"nearest_atoms_Å": {"O": [2.1, 2.11], "Dy": [2.45, 2.59]}, "largest_move_of_a_host_atom_Å": 2.22, "the_cell's_moment_μB": 0, "highest_filled_orbital": {"eV": 2.95, "percent_on_the_guest": 40}, "lowest_empty_orbital": {"eV": 5.75, "percent_on_the_guest": 20}}}}, "DD-RSH-CAM": {"moments_and_shares": "Hirshfeld's and Voronoi's, in our DFT code", "by_charge": {"+3": {"nearest_atoms_Å": {"O": [2.02, 2.02, 2.03, 2.03, 2.05, 2.05]}, "largest_move_of_a_host_atom_Å": 0.36, "the_cell's_moment_μB": 2, "moment_on_the_guest_μB": 1.16, "highest_filled_orbital": {"eV": 0.02, "percent_on_the_guest": 1}, "lowest_empty_orbital": {"eV": 4.5, "percent_on_the_guest": 56}}, "+2": {"nearest_atoms_Å": {"O": [2.0, 2.0, 2.17, 2.17, 2.31, 2.31]}, "largest_move_of_a_host_atom_Å": 0.37, "the_cell's_moment_μB": 1, "moment_on_the_guest_μB": 0.84, "highest_filled_orbital": {"eV": -0.07, "percent_on_the_guest": 4}, "lowest_empty_orbital": {"eV": 6.93, "percent_on_the_guest": 30}}, "+1": {"nearest_atoms_Å": {"O": [1.93, 1.93, 2.23, 2.29]}, "largest_move_of_a_host_atom_Å": 0.15, "the_cell's_moment_μB": 0, "highest_filled_orbital": {"eV": 0.41, "percent_on_the_guest": 41}, "lowest_empty_orbital": {"eV": 7.05, "percent_on_the_guest": 4}}, "-1": {"nearest_atoms_Å": {"O": [2.1, 2.11], "Dy": [2.46, 2.61]}, "largest_move_of_a_host_atom_Å": 2.23, "the_cell's_moment_μB": 0, "highest_filled_orbital": {"eV": 3.59, "percent_on_the_guest": 40}, "lowest_empty_orbital": {"eV": 7.15, "percent_on_the_guest": 6}}, "-2": {"is_settled": false, "nearest_atoms_Å": {"O": [2.12, 2.12], "Dy": [2.48, 2.58]}, "largest_move_of_a_host_atom_Å": 2.25, "the_cell's_moment_μB": 1, "moment_on_the_guest_μB": 0.18, "highest_filled_orbital": {"eV": 5.18, "percent_on_the_guest": 27}, "lowest_empty_orbital": {"eV": 7.19, "percent_on_the_guest": 7}}}}}, "structure": {"host": {"relaxed_in": "r²SCAN", "relaxed_by": "VASP 6.6.1", "cell": {"a": 10.599}, "sites": [["Dy", "8a", 0, 0, 0], ["Dy", "24d", 0.2823, 0, 0.25], ["O", "48e", 0.0986, 0.1412, 0.6295]], "starting_structure": "a calculated one from the Materials Project"}, "defect_in_r²SCAN": {"supercell_vectors_Å": [[0.0, 0.0, -10.599], [0.0, 10.599, 0.0], [10.599, 0.0, 0.0]], "the_16_nearest_atoms_from_the_guest_by_charge_Å": {"+3, not settled": [["O", 1.22, -1.41, -0.98], ["O", -1.22, 1.41, 0.98], ["O", -1.41, -0.98, -1.22], ["O", 1.41, 0.98, 1.22], ["O", 0.98, 1.23, -1.42], ["O", -0.99, -1.23, 1.42], ["Dy", 0.31, 2.83, 0.02], ["Dy", -0.31, -2.83, -0.02], ["Dy", -0.02, 0.31, 2.83], ["Dy", 0.02, -0.31, -2.83], ["Dy", 2.84, 0.02, -0.31], ["Dy", -2.84, -0.02, 0.31], ["O", 3.73, -1.14, 1.3], ["O", 1.3, -3.73, 1.14], ["O", -3.73, 1.14, -1.3], ["O", -1.3, 3.73, -1.14]], "+2, not settled": [["O", -1.17, 1.35, 0.92], ["O", 1.17, -1.35, -0.92], ["O", -1.49, -1.06, -1.24], ["O", 1.49, 1.06, 1.24], ["O", 1.13, 1.32, -1.57], ["O", -1.13, -1.32, 1.57], ["Dy", -0.02, 0.29, 2.78], ["Dy", 0.02, -0.29, -2.78], ["Dy", -0.36, -2.79, 0.03], ["Dy", 0.36, 2.79, -0.03], ["Dy", 2.81, 0.06, -0.32], ["Dy", -2.81, -0.06, 0.32], ["O", 1.29, -3.72, 1.15], ["O", -1.29, 3.72, -1.15], ["O", -3.72, 1.14, -1.29], ["O", 3.72, -1.14, 1.29]], "+1, not settled": [["O", 1.02, 1.11, 1.16], ["O", 1.03, -1.06, -1.21], ["O", -1.31, -1.37, 1.2], ["O", -1.32, 1.43, -1.26], ["Dy", -2.74, 0.03, -0.02], ["Dy", 2.75, 0.03, -0.03], ["Dy", -0.4, 0.09, 2.75], ["Dy", -0.38, -2.73, -0.4], ["Dy", -0.4, -0.03, -2.79], ["Dy", -0.38, 2.78, 0.34], ["O", -1.87, -1.38, -1.64], ["O", -1.88, 1.43, 1.59], ["O", 3.47, -1.34, 1.58], ["O", 0.68, -3.79, 1.25], ["O", 1.12, -1.32, 3.67], ["O", 3.47, 1.4, -1.64]], "0, not settled": [["O", 1.0, 1.04, 1.28], ["O", 1.0, -1.18, -1.14], ["O", -1.45, -1.45, 1.26], ["Dy", 2.66, 0.02, -0.02], ["Dy", -0.53, 0.06, -2.68], ["Dy", -0.5, 2.7, 0.3], ["O", -1.69, 1.72, -1.36], ["Dy", -2.78, 0.08, -0.05], ["Dy", -0.5, -2.72, -0.38], ["Dy", -0.52, 0.07, 2.75], ["O", -2.0, -1.36, -1.66], ["O", -1.99, 1.42, 1.63], ["O", 3.38, -1.36, 1.6], ["O", 3.35, 1.4, -1.63], ["O", 0.56, -3.8, 1.25], ["O", 1.01, -1.33, 3.7]], "-1, not settled": [["O", -1.48, -0.66, -1.31], ["O", -1.54, -0.59, 1.32], ["Dy", -0.65, -2.35, 0.05], ["Dy", 2.38, 1.0, 0.13], ["Dy", -0.23, 0.84, -2.56], ["O", 0.9, 2.03, 1.7], ["O", 1.19, 2.38, -1.25], ["Dy", -0.72, 0.86, 2.78], ["Dy", -2.94, 0.68, -0.05], ["O", -1.71, 2.04, -1.43], ["Dy", -0.42, 3.17, 0.13], ["O", -2.01, 2.28, 1.46], ["O", 1.15, -3.0, 1.5], ["Dy", 2.21, -1.82, -2.18], ["O", 3.31, -0.59, 1.51], ["O", 0.78, -3.37, -1.4]], "-2, not settled": [["O", -1.47, -0.71, -1.35], ["O", -1.53, -0.71, 1.3], ["Dy", -0.61, -2.4, 0.01], ["Dy", 2.35, 0.96, 0.13], ["Dy", -0.19, 0.8, -2.52], ["O", 0.97, 2.04, 1.8], ["Dy", -0.69, 0.82, 2.69], ["Dy", -2.84, 0.65, -0.09], ["O", 1.29, 2.38, -1.29], ["Dy", -0.38, 3.05, 0.1], ["O", -1.72, 2.05, -1.55], ["O", -2.03, 2.28, 1.45], ["O", 1.18, -3.06, 1.48], ["Dy", 2.23, -1.84, -2.17], ["O", 3.35, -0.63, 1.5], ["O", 0.81, -3.44, -1.43]]}}}, "notes": {"on all the methods": ["Charges from +3 to −3 were calculated, in a supercell of 80 atoms whose images lie 10.6 Å apart. There, at one mean-value k-point, away from Γ, VASP relaxed 123 defect structures with PBEsol, and then, with r²SCAN, the best at each charge that the defect held. A relaxation stops, often at its first step in the second functional, once it is predicted to gain under 4 meV more in the first or 8 meV in the second (16 after its first step), and that gain is counted. One that runs out of steps may have up to 50 meV left. The size correction (after Kumagai and Oba) uses a static permittivity of 12.7. Of the structures in PBEsol, 84 began from random places, at charges of +3, +2, +1, 0, −1, −2 and −3. Where PBEsol left other forms near the best there, the lowest few were relaxed in r²SCAN too. Last, twelve in PBEsol began from the best structure of a nearby charge. That stage, with its finds carried to nearby charges, lowered the first supercell's own state by 0.30 eV at −1, 0.25 eV at −2 and 0.34 eV at −3. Since the first supercell's size can decide between close structures, three more of them, at a charge of +1, were relaxed in r²SCAN in a larger one too. No clearly lower state came of that.", "Only its likeliest places and some random ones were calculated, so a lower one may have been missed.", "A guest that takes a host atom's site, and leaves that atom between the others, can count as this defect too, but the search often misses such forms. The values aren't compared with those of the two as separate defects, which may cost less.", "Only the nearest neighbours are listed, so longer bonds may be left out.", "Every value leaves out spin–orbit coupling, which in r²SCAN narrows the host's gap by 0.02 eV (0%).", "The host was relaxed with its symmetry kept. On a coarser k-mesh that both codes took, VASP's gap with the supercell's PAW files differs from our DFT code's in HSE06 by +0.041 eV (+0.7%), and in DD-RSH-CAM by +0.044 eV (+0.7%). The conduction-band bottom is set by our DFT code's gap, so depths below it from VASP's cells would change by as much against VASP's own.", "DD-RSH-CAM's share of exact exchange comes from the electronic permittivity in r²SCAN, and wasn't made self-consistent. Fitted to the screening in the random-phase approximation on r²SCAN's bands, its inverse range is 1.41 Å⁻¹.", "The search can still miss a lower structure. In 91 settled defects of a random sample, twelve further random starting structures at each charge that they held lowered the least energy at some Fermi level by over 0.1 eV in 11, in r²SCAN's first supercell. The median of those falls was 0.4 eV (17% of the gap), and the largest 1.9 eV. Counting unstable charges too, 27 of 424 states fell by over 0.1 eV. This record's values include no such further random structures.", "Our DFT code ran the hybrids, and any G₀W₀, on VASP's lattice, where its own r²SCAN has this crystal under a pressure of 3.3 GPa. ", "At a charge of −1, −2 and −3, the stage with random starts replaced the search's earlier state, for a gain of under 0.5 eV. That earlier state didn't go on to any larger supercell or hybrid, where it could be the lower. ", "To scale any error here, 0.1 eV is 1.8% of this crystal's gap in HSE06. The tests and other runs of ours that the methods' notes cite mostly used earlier builds of the programs."], "on r²SCAN": ["Aligned by the mean electrostatic potential, HSE06's valence-band top lies 0.75 eV below r²SCAN's, and its conduction-band bottom 0.18 eV above r²SCAN's, whose gap is 4.52 eV with the supercell's settings. The 4f electrons of Dy are held in the core, so any band edge, level or trapping that they would bring is left out. Unless it is said below, a deep level stays put while those edges move, so its depth changes by that edge's shift.", "With r²SCAN, VASP also relaxed the states that are stable or nearly so in a larger supercell, of 160 atoms whose images lie 15.0 Å apart, and corrected them likewise. That changed their energies by +0.11 eV at +3, +0.04 eV at +2, −0.01 eV at +1, −0.01 eV at 0 with the electron trapped, −0.05 eV at −1 and −0.05 eV at −2. The results include those changes, while the structures and the relaxation that follows a capture are the first cell's. Any other charge takes the change of the nearest one that was repeated without a trapped carrier. Counting from the valence-band top, the first cell alone gave (+3/+2) at 0.74 eV; (+2/+1) at 1.40 eV; (+1/0) at 4.48 eV; (0/−1) unsettled at 4.89 eV; (−1/−2) at 5.44 eV. Not all of that is settled.", "The charges' crossing (+1/−1) lies 4.66 eV above the valence-band top.", "At a charge of +1, it has 4 O at 1.91 to 2.32 Å. At a charge of +2, with one unpaired electron and 51% of the atoms' spin on one Cu, it has 6 O at 2.01 to 2.34 Å. At a charge of +3, with two unpaired electrons and 36% of the atoms' spin on one Cu, it has 6 O at 2.11 Å. At a charge of −1, it has 2 O at 2.10 Å and 1 Dy at 2.44 Å, and one O atom has moved 2.2 Å off its site. At a charge of −2, with one unpaired electron and 60% of the atoms' spin on four Dy and one Cu, it has 2 O at 2.12 Å and 2 Dy at 2.48 to 2.54 Å, and one O atom has moved 2.3 Å off its site. At a charge of 0 the defect has the localised electron. 27% of its orbital is on one Cu, with 30% in all on three Dy and 20% in all on three O nearby. The Cu's 4 bonds to O, of 1.91 to 2.32 Å, lengthen by between 0.02 and 0.45 Å.", "At a charge of +2 the defect can capture an electron from the conduction-band bottom, which frees 4.10 eV. The atoms then rearrange, by 28.4 amu^½ Å in mass-weighted distance, and give 1.44 eV to phonons, so the emission peaks at 2.66 eV. Of that relaxation, 0.28 eV is the correction for the cell's size, mostly for the ions' polarisation beyond it. The motion and its forces are only those within the cell. An atom moves by 1.5 Å or more, even to the nearest copy of the final structure. Any error in HSE06's gap passes into these energies. So this capture's relaxation probably includes a step from one well to another, which one pair of parabolas doesn't describe, and no phonon energy, Huang–Rhys factor, barrier or width is given. This isn't the light of a transition within Cu's own d or f shells, which wasn't calculated. In our tests of an earlier version of this method in GaN, emission peaks were 0.15 to 0.9 eV too low, or 4 to 26% of its gap.", "Where Cu has a partly filled d or f shell, its levels are less sure, since r²SCAN misplaces such a shell.", "At a charge of 0 the electron is loosely trapped. In our tests such ones came out up to 1.1 eV deeper than in HSE06, so that charge's energy and levels aren't settled. A charge more negative than −1 would be unusual for this defect, and isn't counted. Its last electrons may be trapped on the host's atoms beside it. Whether a charge more negative than −1 is stable isn't known, since that turns on an energy that this method can't give.", "These numbers aren't settled, and are only for information. The charges that came out stable are +3, +2, +1, 0, −1 and −2. With the Fermi level at the valence-band top, the formation energy came out at 3.80 eV at a charge of 0, 14.09 eV at −2 and 19.92 eV at −3. A localised carrier's energy is from an orbital of the distorted cell without it, and moves with its band edge from r²SCAN to HSE06. Counted from the valence-band top, the runs put the level (+1/0) at 4.48 eV, the level (0/−1) at 4.85 eV and the level (−1/−2) at 5.43 eV.", "With the Fermi level less than 1.01 eV above the valence-band top its energy is below zero, so it would form until it had pushed the Fermi level back.", "The level (+3/+2) lies inside r²SCAN's own valence band, and would leave the gap if it moved with that edge to HSE06's. HSE06 often makes so wide a gap too narrow, by a few tenths of an eV or, in the widest, by over 2 eV, so levels may lie further from one edge or both than is given, and one just inside the true gap may be missed. The edges' error also passes into the formation energies of charged states, and of those with a shallow or localised carrier.", "The chemical potentials rest on energies at 0 K in r²SCAN, by our DFT code, of the elements, the host and any competing phases, each relaxed within its symmetry and searched for lower magnetic states in small cells. Those phases were picked from lists of known and predicted crystals by earlier calculations and learned potentials' estimates, so one may have been missed. Unmeasured cells that seem to be only the host with a little of the guest weren't counted.", "In our DFT code's runs too the 4f electrons of Dy were held in the core, which can put a potential that is counted from the metal some tenths of an eV off.", "No charge more positive than +3 was calculated, though it may reach one, so a level may be missing, and the formation energy too high."], "on HSE06": ["Our DFT code then relaxed the perfect cell and nine of the defect's structures in HSE06, on the same lattice. The perfect cell's atoms hardly moved. The valence-band top and the gap of 5.46 eV are HSE06's by our DFT code for the crystal's own cell, whose atoms were relaxed likewise, but on a k-mesh and with its symmetry kept. That widened the gap by 0.01 eV. The 4f electrons of Dy are held in the core, so any band edge, level or trapping that they would bring is left out.", "The study in r²SCAN has these doubts. At a charge of 0 the electron is loosely trapped. In our tests such ones came out up to 1.1 eV deeper than in HSE06, so that charge's energy and levels aren't settled. A charge more negative than −1 would be unusual for this defect, and isn't counted. Its last electrons may be trapped on the host's atoms beside it. Whether a charge more negative than −1 is stable isn't known, since that turns on an energy that this method can't give. The hybrid started only from its structures and what those became in the other hybrid, so a level beside a charge of −2 isn't settled here either.", "At each structure's end our DFT code searched for a lower electronic state, with the net spin free. The atoms were held in that search, so it can miss a state that is lower only once they have moved. For the states that count it found none more than 0.03 eV lower.", "At a charge of 0 the defect was also relaxed from the structure and spin that it has in DD-RSH-CAM, which gave no clearly lower state that it holds tightly.", "With r²SCAN, VASP also relaxed the states that are stable or nearly so in a larger supercell, of 160 atoms whose images lie 15.0 Å apart, and corrected them likewise. That changed their energies by +0.11 eV at +3, +0.04 eV at +2, −0.01 eV at +1, −0.01 eV at 0, −0.05 eV at −1 and −0.05 eV at −2. HSE06 wasn't run in that cell, and its energies at those charges are given the same changes. Any other charge takes the change of the nearest one that was repeated without a trapped carrier. Where its own electron is spread and not trapped, that state takes the change of the one without it.", "As the Fermi level rises through the gap, the defect's charge goes from +3 to +2, then +1, then −1. (+3/+2) lies 0.19 eV above the valence-band top and 5.27 eV below the conduction-band bottom. (+2/+1) lies 1.27 eV above the valence-band top and 4.19 eV below the conduction-band bottom. (+1/−1) lies 4.77 eV above the valence-band top and 0.69 eV below the conduction-band bottom. It takes more than one electron at once (negative U), and there the charge 0 lies 0.27 eV higher.", "Counting from the valence-band top, the study from r²SCAN's energies, in HSE06's gap of 5.45 eV on r²SCAN's structure, has (+3/+2) at 0.68 eV; (+2/+1) at 1.35 eV; (+1/0) at 4.48 eV; (0/−1) unsettled at 4.85 eV; (−1/−2) at 5.44 eV. That study's energy at a charge of 0 isn't plain r²SCAN's, whose self-interaction tends to spread a carrier. The trapped electron's energy is taken from its orbital, as calculated in the same structure without that carrier. Not all of that study's levels are settled.", "At a charge of +1, it has 4 O at 1.91 to 2.32 Å. At a charge of +2, with one unpaired electron and 62% of the atoms' spin on one Cu, it has 6 O at 2.00 to 2.33 Å. At a charge of +3, with two unpaired electrons and 41% of the atoms' spin on one Cu, it has 6 O at 2.08 Å. At a charge of −1, it has 2 O at 2.10 Å and 1 Dy at 2.45 Å, and one O atom has moved 2.2 Å off its site.", "The defect's own relaxation in HSE06 gained 0.04 eV at +3, 0.02 eV at +2, 0.01 eV at +1, 0.01 eV at 0, 0.02 eV at −1, 0.02 eV at −2 and 0.02 eV at −3. With self-interaction taken out, the study in r²SCAN traps an electron 0.97 eV from the conduction-band bottom, at a charge of 0. Methods can differ by half an eV or more on such a carrier, even on one structure.", "At a charge of +2 the defect can capture an electron from the conduction-band bottom, which frees 4.19 eV. The atoms then rearrange, by 28.5 amu^½ Å in mass-weighted distance, and give 1.60 eV to phonons, so the emission peaks at 2.60 eV. Of that relaxation, 0.30 eV is the correction for the cell's size, mostly for the ions' polarisation beyond it. The motion and its forces are only those within the cell. An atom moves by 1.5 Å or more, even to the nearest copy of the final structure. Any error in HSE06's gap passes into these energies. So this capture's relaxation probably includes a step from one well to another, which one pair of parabolas doesn't describe, and no phonon energy, Huang–Rhys factor, barrier or width is given. This isn't the light of a transition within Cu's own d or f shells, which wasn't calculated. This hybrid's light, as it's calculated here, wasn't checked against measurement.", "Where Cu has a partly filled d or f shell, its levels are less sure, since its starting structures and spins come from semilocal functionals, and a hybrid too can misplace such a shell. That near the valence-band top, and at so high a charge, (+3/+2) may not lie in the gap at all, given the error of the correction for the cell's size.", "HSE06 often makes so wide a gap too narrow, by a few tenths of an eV or, in the widest, by over 2 eV, so levels may lie further from one edge or both than is given, and one just inside the true gap may be missed."], "on DD-RSH-CAM": ["Our DFT code then relaxed the perfect cell and eight of the defect's structures in DD-RSH-CAM, on the same lattice. The perfect cell's atoms hardly moved. The valence-band top and the gap of 6.73 eV are DD-RSH-CAM's by our DFT code for the crystal's own cell, whose atoms were relaxed likewise, but on a k-mesh and with its symmetry kept. That narrowed the gap by 0.01 eV. The 4f electrons of Dy are held in the core, so any band edge, level or trapping that they would bring is left out. DD-RSH-CAM's share of exact exchange falls from 100% at short range to 25% at long range, which is the inverse of the crystal's electronic permittivity, and is half way between at 0.3 Å.", "The study in r²SCAN has these doubts. At a charge of 0 the electron is loosely trapped. In our tests such ones came out up to 1.1 eV deeper than in HSE06, so that charge's energy and levels aren't settled. A charge more negative than −1 would be unusual for this defect, and isn't counted. Its last electrons may be trapped on the host's atoms beside it. Whether a charge more negative than −1 is stable isn't known, since that turns on an energy that this method can't give. The hybrid started only from its structures, so a level beside a charge of −2 isn't settled here either.", "At each structure's end our DFT code searched for a lower electronic state, with the net spin free. The atoms were held in that search, so it can miss a state that is lower only once they have moved. For the states that count it found none more than 0.03 eV lower.", "With r²SCAN, VASP also relaxed the states that are stable or nearly so in a larger supercell, of 160 atoms whose images lie 15.0 Å apart, and corrected them likewise. That changed their energies by +0.11 eV at +3, +0.04 eV at +2, −0.01 eV at +1, −0.01 eV at 0, −0.05 eV at −1 and −0.05 eV at −2. DD-RSH-CAM wasn't run in that cell, and its energies at those charges are given the same changes. Any other charge takes the change of the nearest one that was repeated without a trapped carrier. Where its own electron is spread and not trapped, that state takes the change of the one without it.", "As the Fermi level rises through the gap, the defect's charge seems to go from +3 to +2, then +1, then −1, then −2. (+3/+2) lies 0.58 eV above the valence-band top and 6.15 eV below the conduction-band bottom. (+2/+1) lies 3.01 eV above the valence-band top and 3.71 eV below the conduction-band bottom. (+1/−1) lies 5.84 eV above the valence-band top and 0.89 eV below the conduction-band bottom. It takes more than one electron at once (negative U), and there the charge 0 lies 0.27 eV higher. (−1/−2) isn't settled, and came out 6.57 eV above the valence-band top and 0.16 eV below the conduction-band bottom.", "Counting from the valence-band top, the study from r²SCAN's energies, in HSE06's gap of 5.5 eV, has (+3/+2) at 0.68 eV; (+2/+1) at 1.35 eV; (+1/0) at 4.48 eV; (0/−1) unsettled at 4.85 eV; (−1/−2) at 5.44 eV. That puts (+3/+2) 4.77 eV, (+2/+1) 4.10 eV, (+1/0) 0.97 eV and (−1/−2) 0.02 eV below HSE06's conduction-band bottom. That study's energy at a charge of 0 isn't plain r²SCAN's, whose self-interaction tends to spread a carrier. The trapped electron's energy is taken from its orbital, as calculated in the same structure without that carrier. Not all of that study's levels are settled.", "At a charge of +1, it has 4 O at 1.93 to 2.29 Å. At a charge of +2, with one unpaired electron and 81% of the atoms' spin on one Cu, it has 6 O at 2.00 to 2.31 Å. At a charge of +3, with two unpaired electrons and 54% of the atoms' spin on one Cu, it has 6 O at 2.02 to 2.05 Å. At a charge of −1, it has 2 O at 2.11 Å and 1 Dy at 2.46 Å, and one O atom has moved 2.2 Å off its site. At a charge of −2, with one unpaired electron and 49% of the atoms' spin on one Cu and three Dy, it has 2 O at 2.12 Å and 2 Dy at 2.48 to 2.58 Å, and one O atom has moved 2.3 Å off its site.", "The defect's own relaxation in DD-RSH-CAM gained 0.17 eV at +3, 0.05 eV at +2, 0.03 eV at +1, 0.09 eV at 0, 0.04 eV at −1, 0.03 eV at −2 and 0.03 eV at −3. With self-interaction taken out, the study in r²SCAN traps an electron 0.97 eV from the conduction-band bottom, at a charge of 0. Methods can differ by half an eV or more on such a carrier, even on one structure.", "At a charge of +2 the defect can capture an electron from the conduction-band bottom, which frees 3.71 eV. The atoms then rearrange, by 28.8 amu^½ Å in mass-weighted distance, and give 1.69 eV to phonons, so the emission peaks at 2.02 eV. Of that relaxation, 0.32 eV is the correction for the cell's size, mostly for the ions' polarisation beyond it. The motion and its forces are only those within the cell. An atom moves by 1.5 Å or more, even to the nearest copy of the final structure. Any error in DD-RSH-CAM's gap passes into these energies. So this capture's relaxation probably includes a step from one well to another, which one pair of parabolas doesn't describe, and no phonon energy, Huang–Rhys factor, barrier or width is given. This isn't the light of a transition within Cu's own d or f shells, which wasn't calculated. This hybrid's light, as it's calculated here, wasn't checked against measurement.", "Where Cu has a partly filled d or f shell, its levels are less sure, since its starting structures and spins come from semilocal functionals, and a hybrid too can misplace such a shell. That near the conduction-band bottom, and at so high a charge, (−1/−2) may not lie in the gap at all, given the error of the correction for the cell's size.", "In our tests on oxides of Zn, Cd or main-group metals, DD-RSH-CAM's gap was usually wider than the measured one, in nine of them by 0.7 eV on average. So this gap may be too wide, and levels may lie nearer one edge or both than is given.", "No charge more positive than +3 was calculated, though it may reach one, so a level may be missing, and the formation energy too high."]}, "run_times": ["HSE06 single point, with a search for lower states, in our DFT code, 2 runs (80 to 81 atoms): 212 to 390 s each on 8 vCPUs (AMD EPYC).", "HSE06 relaxation, with a search for lower states, in our DFT code, 11 runs (80 to 81 atoms): 262 to 3,922 s each on 8 vCPUs (AMD EPYC, Intel Xeon).", "HSE06 band edges of the host in our DFT code (40 atoms): 62 s on 16 vCPUs (AMD EPYC).", "HSE06 relaxation of the host's own cell in our DFT code (40 atoms): 125 s on 8 vCPUs (AMD EPYC).", "HSE06 band edges of the host in our DFT code (40 atoms): 200 s on 8 vCPUs (Intel Xeon).", "DD-RSH-CAM single point, with a search for lower states, in our DFT code, 2 runs (80 to 81 atoms): 574 to 660 s each on 8 vCPUs (AMD EPYC, Intel Xeon).", "DD-RSH-CAM relaxation, with a search for lower states, in our DFT code, 10 runs (80 to 81 atoms): 232 to 7,594 s each on 8 vCPUs (AMD EPYC, Intel Xeon).", "DD-RSH-CAM band edges of the host in our DFT code (40 atoms): 78 s on 16 vCPUs (AMD EPYC).", "DD-RSH-CAM relaxation of the host's own cell in our DFT code (40 atoms): 244 s on 8 vCPUs (AMD EPYC).", "DD-RSH-CAM band edges of the host in our DFT code (40 atoms): 572 s on 8 vCPUs (Intel Xeon).", "HSE06 single point of a reference in our DFT code (1 atoms): 38 s on 8 vCPUs (AMD EPYC).", "r²SCAN single point, with a search for lower states, in our DFT code, 7 runs (80 to 81 atoms): 55 to 433 s each on 8 vCPUs (AMD EPYC, Intel Xeon).", "r²SCAN single point of a reference in our DFT code (1 atoms): 4 s on 8 vCPUs (AMD EPYC).", "G₀W₀ of the host in our DFT code (40 atoms): 27 s on 16 vCPUs (Intel Xeon).", "G₀W₀ of a doped supercell in our DFT code, 2 runs (81 atoms): 115 to 319 s each on 16 vCPUs (AMD EPYC)."]}